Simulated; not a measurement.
{"material": "amorphous Ga₀.₉In₀.₁O₁.₅ on 4H-SiC", "family": "amorphous insulators on GaN and silicon carbide", "design": {"channel": "4H-SiC", "host": "Ga", "guest": "In", "share": 0.1, "nitrogen": 0}, "what": "one periodic stack of amorphous Ga₀.₉In₀.₁O₁.₅ and 4H-SiC(0001), with two interfaces", "formula": "Ga41In5C120H24O81Si120", "method": "Quenched from the melt with the learned potential PET-MAD, and partly relaxed in r²SCAN with the channel's inner planes held. The barriers use this stack's line-up, HSE06 edges for the channel, and dielectric-dependent PBE0 edges for the vibrating glass. The channel is two mirrored halves, whose backs are capped with hydrogen and face each other across a gap.", "check_against_measurements": {"summary": "Barriers for holes were compared with 18 photoemission values from three groups, mostly of simple oxides on GaN. A change of insulator within one group's values was 0.63 eV off, against 1.03 eV for predicting no change, but among the metal oxides alone it was hardly better than predicting no change. Barriers for electrons failed the same check (1.6 eV off, no better than no change), and oxynitrides, the interface's own dipole and the other properties are unchecked.", "properties": {"barrier for holes": {"bar": "missed, with an error in a change of 0.63 eV, where 0.5 was allowed and predicting no change gives 1.03", "least_change_taken_as_resolved": "0.65 eV"}}, "failed": {"barrier for electrons": "an error in a change of 1.63 eV, against a bar of 0.50 and 1.60 for predicting no change"}}, "known_limit": "Against 12 measured cases on GaN and SiC, ten of this method's conduction edges were within about 0.8 eV, as often high as low. MgO's was about 3 eV too low, and that of an oxide of Al and Ti 1.5 eV too high. So a change in the barrier for electrons between insulators was no better than predicting none.", "caveats": ["By our own rule, a cell is partly crystallised if its cations' strongest Bragg peak is over half a perfect crystal's. Glassy ones have 0.15 to 0.4 of it, and some lie between.", "The hybrid's gaps of these glasses can miss those of real films by about 2 eV either way. Silica's is 9.9 eV against a measured 8.9 (Afanas'ev and Stesmans, 2000), and MgO's barriers on GaN are 2.3 eV for holes and 0.1 for electrons, against a measured 1.2 and 2.8 (Supardan and colleagues, 2019)."], "quench_ps": 14.4, "partly_crystallised": false, "strongest_bragg_peak_of_the_cations": 0.448, "barriers_ev": {"electrons": -1.479, "holes": 2.669}, "r2scan_gap_at_one_k_point_ev": 1.458, "largest_force_left_ev_angstrom": 0.14, "structure_from_learned_potential": {"lattice_angstrom": [[9.228, 5.328, 0.0], [-9.228, 5.328, 0.0], [0.0, 0.0, 44.776]], "sites_fractional": [["Si", 0.9944, 0.4989, 0.6116], ["Si", 0.1587, 0.8317, 0.6131], ["Si", 0.9947, 0.9991, 0.6116], ["Si", 0.1607, 0.3322, 0.6113], ["Si", 0.3254, 0.6669, 0.6122], ["Si", 0.3278, 0.1703, 0.6125], ["Si", 0.4964, 0.5002, 0.6128], ["Si", 0.6611, 0.8345, 0.6124], ["Si", 0.4964, 0.0031, 0.6122], ["Si", 0.6625, 0.3352, 0.6124], ["Si", 0.8288, 0.6667, 0.6128], ["Si", 0.8306, 0.1702, 0.6121], ["C", 0.1601, 0.6665, 0.5979], ["C", 0.3275, 0.0005, 0.5992], ["C", 0.1612, 0.1659, 0.5974], ["C", 0.329, 0.5007, 0.5986], ["C", 0.4944, 0.8339, 0.5983], ["C", 0.4966, 0.3334, 0.598], ["C", 0.6632, 0.6683, 0.5985], ["C", 0.829, 0.0016, 0.5984], ["C", 0.6639, 0.169, 0.5982], ["C", 0.8288, 0.5002, 0.5982], ["C", 0.9949, 0.8331, 0.598], ["C", 0.9959, 0.3343, 0.5974], ["Si", 0.1655, 0.6667, 0.5559], ["Si", 0.332, 1.0, 0.5565], ["Si", 0.1659, 0.1664, 0.5557], ["Si", 0.3328, 0.5002, 0.5562], ["Si", 0.499, 0.8332, 0.5561], ["Si", 0.4995, 0.3332, 0.556], ["Si", 0.6661, 0.667, 0.5563], ["Si", 0.8326, 0.0003, 0.556], ["Si", 0.6662, 0.1672, 0.556], ["Si", 0.8324, 0.5, 0.556], ["Si", 0.9992, 0.8332, 0.556], ["Si", 0.9993, 0.3335, 0.5556], ["C", 0.1667, 0.5, 0.5419], ["C", 0.3333, 0.8333, 0.5419], ["C", 0.1667, 1.0, 0.5419], ["C", 0.3333, 0.3333, 0.5419], ["C", 0.5, 0.6667, 0.5419], ["C", 0.5, 0.1667, 0.5419], ["C", 0.6667, 0.5, 0.5419], ["C", 0.8333, 0.8333, 0.5419], ["C", 0.6667, 1.0, 0.5419], ["C", 0.8333, 0.3333, 0.5419], ["C", 0.0, 0.6667, 0.5419], ["C", 0.0, 0.1667, 0.5419], ["Si", 0.1667, 0.5, 0.4996], ["Si", 0.3333, 0.8333, 0.4996], ["Si", 0.1667, 1.0, 0.4996], ["Si", 0.3333, 0.3333, 0.4996], ["Si", 0.5, 0.6667, 0.4996], ["Si", 0.5, 0.1667, 0.4996], ["Si", 0.6667, 0.5, 0.4996], ["Si", 0.8333, 0.8333, 0.4996], ["Si", 0.6667, 1.0, 0.4996], ["Si", 0.8333, 0.3333, 0.4996], ["Si", 0.0, 0.6667, 0.4996], ["Si", 0.0, 0.1667, 0.4996], ["C", 0.1667, 0.6667, 0.4855], ["C", 0.3333, 0.0, 0.4855], ["C", 0.1667, 0.1667, 0.4855], ["C", 0.3333, 0.5, 0.4855], ["C", 0.5, 0.8333, 0.4855], ["C", 0.5, 0.3333, 0.4855], ["C", 0.6667, 0.6667, 0.4855], ["C", 0.8333, 0.0, 0.4855], ["C", 0.6667, 0.1667, 0.4855], ["C", 0.8333, 0.5, 0.4855], ["C", 0.0, 0.8333, 0.4855], ["C", 0.0, 0.3333, 0.4855], ["Si", 0.1667, 0.6667, 0.4433], ["Si", 0.3333, 0.0, 0.4433], ["Si", 0.1667, 0.1667, 0.4433], ["Si", 0.3333, 0.5, 0.4433], ["Si", 0.5, 0.8333, 0.4433], ["Si", 0.5, 0.3333, 0.4433], ["Si", 0.6667, 0.6667, 0.4433], ["Si", 0.8333, 0.0, 0.4433], ["Si", 0.6667, 0.1667, 0.4433], ["Si", 0.8333, 0.5, 0.4433], ["Si", 0.0, 0.8333, 0.4433], ["Si", 0.0, 0.3333, 0.4433], ["C", 1.0, 0.5, 0.4294], ["C", 0.1667, 0.8333, 0.4294], ["C", 0.0, 0.0, 0.4294], ["C", 0.1667, 0.3333, 0.4294], ["C", 0.3333, 0.6667, 0.4294], ["C", 0.3333, 0.1667, 0.4294], ["C", 0.5, 0.5, 0.4294], ["C", 0.6667, 0.8333, 0.4294], ["C", 0.5, 1.0, 0.4294], ["C", 0.6667, 0.3333, 0.4294], ["C", 0.8333, 0.6667, 0.4294], ["C", 0.8333, 0.1667, 0.4294], ["Si", 1.0, 0.5, 0.3871], ["Si", 0.1667, 0.8333, 0.3871], ["Si", 0.0, 0.0, 0.3871], ["Si", 0.1667, 0.3333, 0.3871], ["Si", 0.3333, 0.6667, 0.3871], ["Si", 0.3333, 0.1667, 0.3871], ["Si", 0.5, 0.5, 0.3871], ["Si", 0.6667, 0.8333, 0.3871], ["Si", 0.5, 1.0, 0.3871], ["Si", 0.6667, 0.3333, 0.3871], ["Si", 0.8333, 0.6667, 0.3871], ["Si", 0.8333, 0.1667, 0.3871], ["C", 0.1667, 0.6667, 0.373], ["C", 0.3333, 0.0, 0.373], ["C", 0.1667, 0.1667, 0.373], ["C", 0.3333, 0.5, 0.373], ["C", 0.5, 0.8333, 0.373], ["C", 0.5, 0.3333, 0.373], ["C", 0.6667, 0.6667, 0.373], ["C", 0.8333, 0.0, 0.373], ["C", 0.6667, 0.1667, 0.373], ["C", 0.8333, 0.5, 0.373], ["C", 0.0, 0.8333, 0.373], ["C", 0.0, 0.3333, 0.373], ["H", 0.1667, 0.6667, 0.3491], ["H", 0.3333, 0.0, 0.3491], ["H", 0.1667, 0.1667, 0.3491], ["H", 0.3333, 0.5, 0.3491], ["H", 0.5, 0.8333, 0.3491], ["H", 0.5, 0.3333, 0.3491], ["H", 0.6667, 0.6667, 0.3491], ["H", 0.8333, 0.0, 0.3491], ["H", 0.6667, 0.1667, 0.3491], ["H", 0.8333, 0.5, 0.3491], ["H", 0.0, 0.8333, 0.3491], ["H", 0.0, 0.3333, 0.3491], ["Si", 0.0036, 0.5009, 0.0013], ["Si", 0.1733, 0.836, 0.9992], ["Si", 0.0074, 0.0059, 0.9985], ["Si", 0.1703, 0.336, 0.0007], ["Si", 0.3368, 0.6688, 0.0005], ["Si", 0.3395, 0.1708, 0.0], ["Si", 0.5036, 0.5009, 0.0], ["Si", 0.6714, 0.8361, 0.0], ["Si", 0.5047, 0.0018, 0.9994], ["Si", 0.6708, 0.3374, 0.9994], ["Si", 0.8345, 0.6703, 0.9982], ["Si", 0.8407, 0.1717, 0.999], ["C", 0.1707, 0.6695, 0.0143], ["C", 0.3381, 0.0033, 0.0134], ["C", 0.1728, 0.1708, 0.014], ["C", 0.3374, 0.5027, 0.0139], ["C", 0.5033, 0.8356, 0.0139], ["C", 0.5035, 0.3358, 0.0143], ["C", 0.6683, 0.668, 0.014], ["C", 0.8384, 0.0029, 0.0133], ["C", 0.6707, 0.1688, 0.0131], ["C", 0.8373, 0.5041, 0.0135], ["C", 0.0048, 0.8361, 0.0125], ["C", 0.0046, 0.3357, 0.015], ["Si", 0.1672, 0.6673, 0.0563], ["Si", 0.3341, 0.0006, 0.0559], ["Si", 0.1675, 0.1672, 0.0561], ["Si", 0.3341, 0.5005, 0.0562], ["Si", 0.5006, 0.8339, 0.0561], ["Si", 0.5005, 0.3338, 0.0562], ["Si", 0.6671, 0.6668, 0.056], ["Si", 0.8344, 0.0006, 0.0556], ["Si", 0.6674, 0.1669, 0.0556], ["Si", 0.8338, 0.5009, 0.0558], ["Si", 0.0006, 0.8336, 0.0553], ["Si", 0.0005, 0.3333, 0.0565], ["C", 0.1667, 0.5, 0.0702], ["C", 0.3333, 0.8333, 0.0702], ["C", 0.1667, 1.0, 0.0702], ["C", 0.3333, 0.3333, 0.0702], ["C", 0.5, 0.6667, 0.0702], ["C", 0.5, 0.1667, 0.0702], ["C", 0.6667, 0.5, 0.0702], ["C", 0.8333, 0.8333, 0.0702], ["C", 0.6667, 1.0, 0.0702], ["C", 0.8333, 0.3333, 0.0702], ["C", 0.0, 0.6667, 0.0702], ["C", 0.0, 0.1667, 0.0702], ["Si", 0.1667, 0.5, 0.1125], ["Si", 0.3333, 0.8333, 0.1125], ["Si", 0.1667, 1.0, 0.1125], ["Si", 0.3333, 0.3333, 0.1125], ["Si", 0.5, 0.6667, 0.1125], ["Si", 0.5, 0.1667, 0.1125], ["Si", 0.6667, 0.5, 0.1125], ["Si", 0.8333, 0.8333, 0.1125], ["Si", 0.6667, 1.0, 0.1125], ["Si", 0.8333, 0.3333, 0.1125], ["Si", 0.0, 0.6667, 0.1125], ["Si", 0.0, 0.1667, 0.1125], ["C", 0.1667, 0.6667, 0.1265], ["C", 0.3333, 0.0, 0.1265], ["C", 0.1667, 0.1667, 0.1265], ["C", 0.3333, 0.5, 0.1265], ["C", 0.5, 0.8333, 0.1265], ["C", 0.5, 0.3333, 0.1265], ["C", 0.6667, 0.6667, 0.1265], ["C", 0.8333, 0.0, 0.1265], ["C", 0.6667, 0.1667, 0.1265], ["C", 0.8333, 0.5, 0.1265], ["C", 0.0, 0.8333, 0.1265], ["C", 0.0, 0.3333, 0.1265], ["Si", 0.1667, 0.6667, 0.1687], ["Si", 0.3333, 0.0, 0.1687], ["Si", 0.1667, 0.1667, 0.1687], ["Si", 0.3333, 0.5, 0.1687], ["Si", 0.5, 0.8333, 0.1687], ["Si", 0.5, 0.3333, 0.1687], ["Si", 0.6667, 0.6667, 0.1687], ["Si", 0.8333, 0.0, 0.1687], ["Si", 0.6667, 0.1667, 0.1687], ["Si", 0.8333, 0.5, 0.1687], ["Si", 0.0, 0.8333, 0.1687], ["Si", 0.0, 0.3333, 0.1687], ["C", 1.0, 0.5, 0.1826], ["C", 0.1667, 0.8333, 0.1826], ["C", 0.0, 0.0, 0.1826], ["C", 0.1667, 0.3333, 0.1826], ["C", 0.3333, 0.6667, 0.1826], ["C", 0.3333, 0.1667, 0.1826], ["C", 0.5, 0.5, 0.1826], ["C", 0.6667, 0.8333, 0.1826], ["C", 0.5, 1.0, 0.1826], ["C", 0.6667, 0.3333, 0.1826], ["C", 0.8333, 0.6667, 0.1826], ["C", 0.8333, 0.1667, 0.1826], ["Si", 1.0, 0.5, 0.2249], ["Si", 0.1667, 0.8333, 0.2249], ["Si", 0.0, 0.0, 0.2249], ["Si", 0.1667, 0.3333, 0.2249], ["Si", 0.3333, 0.6667, 0.2249], ["Si", 0.3333, 0.1667, 0.2249], ["Si", 0.5, 0.5, 0.2249], ["Si", 0.6667, 0.8333, 0.2249], ["Si", 0.5, 1.0, 0.2249], ["Si", 0.6667, 0.3333, 0.2249], ["Si", 0.8333, 0.6667, 0.2249], ["Si", 0.8333, 0.1667, 0.2249], ["C", 0.1667, 0.6667, 0.239], ["C", 0.3333, 0.0, 0.239], ["C", 0.1667, 0.1667, 0.239], ["C", 0.3333, 0.5, 0.239], ["C", 0.5, 0.8333, 0.239], ["C", 0.5, 0.3333, 0.239], ["C", 0.6667, 0.6667, 0.239], ["C", 0.8333, 0.0, 0.239], ["C", 0.6667, 0.1667, 0.239], ["C", 0.8333, 0.5, 0.239], ["C", 0.0, 0.8333, 0.239], ["C", 0.0, 0.3333, 0.239], ["H", 0.1667, 0.6667, 0.2629], ["H", 0.3333, 0.0, 0.2629], ["H", 0.1667, 0.1667, 0.2629], ["H", 0.3333, 0.5, 0.2629], ["H", 0.5, 0.8333, 0.2629], ["H", 0.5, 0.3333, 0.2629], ["H", 0.6667, 0.6667, 0.2629], ["H", 0.8333, 0.0, 0.2629], ["H", 0.6667, 0.1667, 0.2629], ["H", 0.8333, 0.5, 0.2629], ["H", 0.0, 0.8333, 0.2629], ["H", 0.0, 0.3333, 0.2629], ["Ga", 0.8778, 0.4053, 0.8232], ["O", 0.9789, 0.6586, 0.6944], ["Ga", 0.4638, 0.968, 0.8715], ["O", 0.0086, 0.836, 0.8651], ["O", 0.0065, 0.1815, 0.696], ["O", 0.6653, 0.7159, 0.7564], ["Ga", 0.2945, 0.4923, 0.7094], ["Ga", 0.6553, 0.6716, 0.7138], ["O", 0.2416, 0.1839, 0.7483], ["O", 0.6654, 0.3445, 0.9638], ["O", 0.8592, 0.1906, 0.9633], ["O", 0.843, 0.2059, 0.8201], ["O", 0.2055, 0.2079, 0.8519], ["O", 0.0272, 0.0257, 0.9628], ["O", 0.6659, 0.5187, 0.9121], ["Ga", 0.5458, 0.8655, 0.9353], ["O", 0.4602, 0.166, 0.8119], ["O", 0.4766, 0.1959, 0.6952], ["Ga", 0.9862, 0.8277, 0.6771], ["O", 0.7158, 0.8977, 0.8033], ["O", 0.4614, 0.4109, 0.7998], ["Ga", 0.0575, 0.0509, 0.7322], ["O", 0.9292, 0.8209, 0.8049], ["O", 0.3109, 0.6747, 0.6485], ["O", 0.5232, 0.6865, 0.92], ["O", 0.6935, 0.6509, 0.8502], ["O", 0.1185, 0.6879, 0.7561], ["Ga", 0.8695, 0.1699, 0.777], ["Ga", 0.0193, 0.5149, 0.8872], ["Ga", 0.3655, 0.0177, 0.9349], ["O", 0.5275, 0.1915, 0.9157], ["Ga", 0.0294, 0.8385, 0.908], ["O", 0.5695, 0.2976, 0.7508], ["O", 0.6627, 0.3384, 0.6499], ["Ga", 0.0065, 0.3324, 0.9401], ["Ga", 0.391, 0.1613, 0.7321], ["O", 0.4076, 0.8897, 0.91], ["O", 0.993, 0.9955, 0.6486], ["Ga", 0.804, 0.5068, 0.6792], ["O", 0.8554, 0.843, 0.9113], ["O", 0.9978, 0.87, 0.7509], ["O", 0.3209, 0.1902, 0.6486], ["Ga", 0.2285, 0.347, 0.8821], ["Ga", 0.7281, 0.2726, 0.7397], ["O", 0.868, 0.0116, 0.8563], ["O", 0.5051, 0.0134, 0.6486], ["O", 0.6729, 0.1221, 0.7687], ["O", 0.8982, 0.0432, 0.753], ["O", 0.6577, 0.845, 0.6489], ["O", 0.8356, 0.6638, 0.6492], ["O", 0.0191, 0.4995, 0.9648], ["O", 0.8585, 0.4766, 0.8609], ["O", 0.8217, 0.6776, 0.9624], ["Ga", 0.0275, 0.2054, 0.8371], ["O", 0.1406, 0.3158, 0.6476], ["O", 0.2164, 0.8622, 0.8081], ["O", 0.124, 0.0093, 0.6973], ["O", 0.6663, 0.8334, 0.9636], ["Ga", 0.5468, 0.7527, 0.7819], ["O", 0.0448, 0.1884, 0.9117], ["O", 0.7088, 0.0194, 0.915], ["Ga", 0.7031, 0.0212, 0.8362], ["O", 0.9906, 0.49, 0.6489], ["Ga", 0.3723, 0.1889, 0.8461], ["Ga", 0.8732, 0.0208, 0.9029], ["In", 0.2484, 0.5818, 0.8353], ["O", 0.1721, 0.5087, 0.9178], ["O", 0.2976, 0.7965, 0.6992], ["Ga", 0.2987, 0.8118, 0.7385], ["O", 0.7839, 0.3246, 0.6991], ["In", 0.8157, 0.003, 0.6794], ["O", 0.332, 0.664, 0.963], ["O", 0.8236, 0.8284, 0.6991], ["O", 0.0401, 0.6724, 0.9133], ["O", 0.1398, 0.8167, 0.6496], ["O", 0.6468, 0.504, 0.6995], ["O", 0.3468, 0.1734, 0.9623], ["O", 0.4249, 0.6185, 0.809], ["O", 0.3283, 0.3443, 0.9169], ["O", 0.6419, 0.0199, 0.6978], ["O", 0.6521, 0.1234, 0.8673], ["Ga", 0.8582, 0.8269, 0.8419], ["O", 0.4313, 0.8137, 0.7658], ["Ga", 0.1417, 0.6617, 0.6749], ["In", 0.454, 0.99, 0.7914], ["O", 0.7679, 0.4462, 0.7998], ["Ga", 0.1589, 0.6586, 0.9427], ["Ga", 0.5436, 0.3577, 0.9366], ["O", 0.9179, 0.341, 0.7551], ["Ga", 0.6209, 0.1647, 0.6769], ["O", 0.0669, 0.2247, 0.7969], ["Ga", 0.5, 0.5256, 0.8356], ["Ga", 0.479, 0.3607, 0.6761], ["Ga", 0.1637, 0.8374, 0.8473], ["Ga", 0.1632, 0.174, 0.6729], ["O", 0.8863, 0.346, 0.9105], ["O", 0.4986, 0.9045, 0.8342], ["O", 0.2417, 0.4852, 0.7511], ["O", 0.0671, 0.5025, 0.8065], ["Ga", 0.7019, 0.5014, 0.8725], ["O", 0.4968, 0.4921, 0.9625], ["O", 0.5216, 0.3715, 0.8564], ["In", 0.2698, 0.3428, 0.778], ["O", 0.1685, 0.6779, 0.8624], ["O", 0.3193, 0.0095, 0.8629], ["In", 0.4818, 0.8251, 0.6767], ["Ga", 0.3562, 0.5224, 0.9364], ["Ga", 0.0849, 0.5062, 0.7645], ["Ga", 0.0795, 0.8146, 0.7794], ["O", 0.8347, 0.1827, 0.6493], ["O", 0.0785, 0.3704, 0.8612], ["Ga", 0.9996, 0.3344, 0.6733], ["O", 0.4972, 0.9881, 0.9623], ["O", 0.4769, 0.6582, 0.7057], ["Ga", 0.8408, 0.8654, 0.7729], ["O", 0.3666, 0.5191, 0.8633], ["O", 0.1961, 0.0105, 0.9177], ["O", 0.4982, 0.497, 0.6484], ["O", 0.1965, 0.8329, 0.9624], ["O", 0.1332, 0.4956, 0.6955], ["Ga", 0.6979, 0.693, 0.9351], ["Ga", 0.7022, 0.1922, 0.9068], ["Ga", 0.1767, 0.1612, 0.9385], ["O", 0.1746, 0.3401, 0.9633], ["O", 0.3131, 0.3372, 0.697], ["O", 0.3322, 0.989, 0.7521], ["Ga", 0.5808, 0.336, 0.7915]]}, "structure_after_r2scan": {"lattice_angstrom": [[9.228, 5.328, 0.0], [-9.228, 5.328, 0.0], [0.0, 0.0, 44.776]], "sites_fractional": [["Si", 0.9953, 0.4976, 0.6116], ["Si", 0.16, 0.8306, 0.613], ["Si", 0.9957, 0.9979, 0.6114], ["Si", 0.1617, 0.3309, 0.6113], ["Si", 0.3261, 0.6655, 0.6121], ["Si", 0.3288, 0.1691, 0.6123], ["Si", 0.4973, 0.4989, 0.6129], ["Si", 0.6616, 0.8328, 0.6124], ["Si", 0.497, 0.0017, 0.6122], ["Si", 0.6632, 0.3341, 0.6122], ["Si", 0.8298, 0.6656, 0.6126], ["Si", 0.8309, 0.1687, 0.612], ["C", 0.1609, 0.6652, 0.598], ["C", 0.3285, 0.9996, 0.5994], ["C", 0.1621, 0.1649, 0.5975], ["C", 0.3299, 0.4995, 0.5988], ["C", 0.4951, 0.8327, 0.5984], ["C", 0.4974, 0.3325, 0.598], ["C", 0.6639, 0.667, 0.5987], ["C", 0.8296, 0.0005, 0.5986], ["C", 0.6643, 0.1678, 0.5983], ["C", 0.8297, 0.4991, 0.5983], ["C", 0.996, 0.8322, 0.5981], ["C", 0.9967, 0.3331, 0.5976], ["Si", 0.1655, 0.6664, 0.5559], ["Si", 0.3321, 0.9998, 0.5564], ["Si", 0.1659, 0.1662, 0.5557], ["Si", 0.3329, 0.5, 0.5562], ["Si", 0.499, 0.833, 0.5561], ["Si", 0.4996, 0.3331, 0.556], ["Si", 0.6662, 0.6668, 0.5563], ["Si", 0.8327, 0.0001, 0.556], ["Si", 0.6663, 0.1671, 0.5559], ["Si", 0.8325, 0.4998, 0.556], ["Si", 0.9993, 0.833, 0.556], ["Si", 0.9994, 0.3333, 0.5556], ["C", 0.1667, 0.5, 0.5419], ["C", 0.3333, 0.8333, 0.5419], ["C", 0.1667, 1.0, 0.5419], ["C", 0.3333, 0.3333, 0.5419], ["C", 0.5, 0.6667, 0.5419], ["C", 0.5, 0.1667, 0.5419], ["C", 0.6667, 0.5, 0.5419], ["C", 0.8333, 0.8333, 0.5419], ["C", 0.6667, 1.0, 0.5419], ["C", 0.8333, 0.3333, 0.5419], ["C", 0.0, 0.6667, 0.5419], ["C", 0.0, 0.1667, 0.5419], ["Si", 0.1667, 0.5, 0.4996], ["Si", 0.3333, 0.8333, 0.4996], ["Si", 0.1667, 1.0, 0.4996], ["Si", 0.3333, 0.3333, 0.4996], ["Si", 0.5, 0.6667, 0.4996], ["Si", 0.5, 0.1667, 0.4996], ["Si", 0.6667, 0.5, 0.4996], ["Si", 0.8333, 0.8333, 0.4996], ["Si", 0.6667, 1.0, 0.4996], ["Si", 0.8333, 0.3333, 0.4996], ["Si", 0.0, 0.6667, 0.4996], ["Si", 0.0, 0.1667, 0.4996], ["C", 0.1667, 0.6667, 0.4855], ["C", 0.3333, 0.0, 0.4855], ["C", 0.1667, 0.1667, 0.4855], ["C", 0.3333, 0.5, 0.4855], ["C", 0.5, 0.8333, 0.4855], ["C", 0.5, 0.3333, 0.4855], ["C", 0.6667, 0.6667, 0.4855], ["C", 0.8333, 0.0, 0.4855], ["C", 0.6667, 0.1667, 0.4855], ["C", 0.8333, 0.5, 0.4855], ["C", 0.0, 0.8333, 0.4855], ["C", 0.0, 0.3333, 0.4855], ["Si", 0.1667, 0.6667, 0.4433], ["Si", 0.3333, 0.0, 0.4433], ["Si", 0.1667, 0.1667, 0.4433], ["Si", 0.3333, 0.5, 0.4433], ["Si", 0.5, 0.8333, 0.4433], ["Si", 0.5, 0.3333, 0.4433], ["Si", 0.6667, 0.6667, 0.4433], ["Si", 0.8333, 0.0, 0.4433], ["Si", 0.6667, 0.1667, 0.4433], ["Si", 0.8333, 0.5, 0.4433], ["Si", 0.0, 0.8333, 0.4433], ["Si", 0.0, 0.3333, 0.4433], ["C", 1.0, 0.5, 0.4294], ["C", 0.1667, 0.8333, 0.4294], ["C", 0.0, 0.0, 0.4294], ["C", 0.1667, 0.3333, 0.4294], ["C", 0.3333, 0.6667, 0.4294], ["C", 0.3333, 0.1667, 0.4294], ["C", 0.5, 0.5, 0.4294], ["C", 0.6667, 0.8333, 0.4294], ["C", 0.5, 1.0, 0.4294], ["C", 0.6667, 0.3333, 0.4294], ["C", 0.8333, 0.6667, 0.4294], ["C", 0.8333, 0.1667, 0.4294], ["Si", 1.0, 0.5, 0.3871], ["Si", 0.1667, 0.8333, 0.3871], ["Si", 0.0, 0.0, 0.3871], ["Si", 0.1667, 0.3333, 0.3871], ["Si", 0.3333, 0.6667, 0.3871], ["Si", 0.3333, 0.1667, 0.3871], ["Si", 0.5, 0.5, 0.3871], ["Si", 0.6667, 0.8333, 0.3871], ["Si", 0.5, 1.0, 0.3871], ["Si", 0.6667, 0.3333, 0.3871], ["Si", 0.8333, 0.6667, 0.3871], ["Si", 0.8333, 0.1667, 0.3871], ["C", 0.1667, 0.6667, 0.373], ["C", 0.3333, 0.0, 0.373], ["C", 0.1667, 0.1667, 0.373], ["C", 0.3333, 0.5, 0.373], ["C", 0.5, 0.8333, 0.373], ["C", 0.5, 0.3333, 0.373], ["C", 0.6667, 0.6667, 0.373], ["C", 0.8333, 0.0, 0.373], ["C", 0.6667, 0.1667, 0.373], ["C", 0.8333, 0.5, 0.373], ["C", 0.0, 0.8333, 0.373], ["C", 0.0, 0.3333, 0.373], ["H", 0.1667, 0.6667, 0.3491], ["H", 0.3333, 0.0, 0.3491], ["H", 0.1667, 0.1667, 0.3491], ["H", 0.3333, 0.5, 0.3491], ["H", 0.5, 0.8333, 0.3491], ["H", 0.5, 0.3333, 0.3491], ["H", 0.6667, 0.6667, 0.3491], ["H", 0.8333, 0.0, 0.3491], ["H", 0.6667, 0.1667, 0.3491], ["H", 0.8333, 0.5, 0.3491], ["H", 0.0, 0.8333, 0.3491], ["H", 0.0, 0.3333, 0.3491], ["Si", 0.0027, 0.4984, 0.0014], ["Si", 0.1725, 0.8334, 0.9993], ["Si", 0.006, 0.0027, 0.9986], ["Si", 0.1697, 0.3336, 0.0008], ["Si", 0.3366, 0.6666, 0.0006], ["Si", 0.339, 0.1683, 0.0002], ["Si", 0.5032, 0.4985, 0.0003], ["Si", 0.6706, 0.8331, 0.0002], ["Si", 0.5043, 0.9993, 0.9996], ["Si", 0.6701, 0.3345, 0.9996], ["Si", 0.8338, 0.6675, 0.9983], ["Si", 0.8393, 0.1687, 0.9992], ["C", 0.1701, 0.6671, 0.0142], ["C", 0.3374, 0.0009, 0.0134], ["C", 0.172, 0.1683, 0.0139], ["C", 0.337, 0.5005, 0.0138], ["C", 0.5029, 0.8332, 0.0139], ["C", 0.503, 0.3335, 0.0143], ["C", 0.668, 0.6657, 0.014], ["C", 0.8374, 0.0003, 0.0133], ["C", 0.6701, 0.1665, 0.0131], ["C", 0.8366, 0.5016, 0.0134], ["C", 0.0041, 0.8336, 0.0124], ["C", 0.0038, 0.3332, 0.0149], ["Si", 0.1671, 0.667, 0.0563], ["Si", 0.3339, 0.0003, 0.056], ["Si", 0.1675, 0.1669, 0.0561], ["Si", 0.334, 0.5001, 0.0563], ["Si", 0.5005, 0.8334, 0.0562], ["Si", 0.5004, 0.3334, 0.0563], ["Si", 0.6669, 0.6664, 0.0561], ["Si", 0.8342, 0.0001, 0.0557], ["Si", 0.6673, 0.1665, 0.0557], ["Si", 0.8338, 0.5006, 0.0558], ["Si", 0.0006, 0.8332, 0.0553], ["Si", 0.0004, 0.3329, 0.0565], ["C", 0.1667, 0.5, 0.0702], ["C", 0.3333, 0.8333, 0.0702], ["C", 0.1667, 1.0, 0.0702], ["C", 0.3333, 0.3333, 0.0702], ["C", 0.5, 0.6667, 0.0702], ["C", 0.5, 0.1667, 0.0702], ["C", 0.6667, 0.5, 0.0702], ["C", 0.8333, 0.8333, 0.0702], ["C", 0.6667, 1.0, 0.0702], ["C", 0.8333, 0.3333, 0.0702], ["C", 0.0, 0.6667, 0.0702], ["C", 0.0, 0.1667, 0.0702], ["Si", 0.1667, 0.5, 0.1125], ["Si", 0.3333, 0.8333, 0.1125], ["Si", 0.1667, 1.0, 0.1125], ["Si", 0.3333, 0.3333, 0.1125], ["Si", 0.5, 0.6667, 0.1125], ["Si", 0.5, 0.1667, 0.1125], ["Si", 0.6667, 0.5, 0.1125], ["Si", 0.8333, 0.8333, 0.1125], ["Si", 0.6667, 1.0, 0.1125], ["Si", 0.8333, 0.3333, 0.1125], ["Si", 0.0, 0.6667, 0.1125], ["Si", 0.0, 0.1667, 0.1125], ["C", 0.1667, 0.6667, 0.1265], ["C", 0.3333, 0.0, 0.1265], ["C", 0.1667, 0.1667, 0.1265], ["C", 0.3333, 0.5, 0.1265], ["C", 0.5, 0.8333, 0.1265], ["C", 0.5, 0.3333, 0.1265], ["C", 0.6667, 0.6667, 0.1265], ["C", 0.8333, 0.0, 0.1265], ["C", 0.6667, 0.1667, 0.1265], ["C", 0.8333, 0.5, 0.1265], ["C", 0.0, 0.8333, 0.1265], ["C", 0.0, 0.3333, 0.1265], ["Si", 0.1667, 0.6667, 0.1687], ["Si", 0.3333, 0.0, 0.1687], ["Si", 0.1667, 0.1667, 0.1687], ["Si", 0.3333, 0.5, 0.1687], ["Si", 0.5, 0.8333, 0.1687], ["Si", 0.5, 0.3333, 0.1687], ["Si", 0.6667, 0.6667, 0.1687], ["Si", 0.8333, 0.0, 0.1687], ["Si", 0.6667, 0.1667, 0.1687], ["Si", 0.8333, 0.5, 0.1687], ["Si", 0.0, 0.8333, 0.1687], ["Si", 0.0, 0.3333, 0.1687], ["C", 1.0, 0.5, 0.1826], ["C", 0.1667, 0.8333, 0.1826], ["C", 0.0, 0.0, 0.1826], ["C", 0.1667, 0.3333, 0.1826], ["C", 0.3333, 0.6667, 0.1826], ["C", 0.3333, 0.1667, 0.1826], ["C", 0.5, 0.5, 0.1826], ["C", 0.6667, 0.8333, 0.1826], ["C", 0.5, 1.0, 0.1826], ["C", 0.6667, 0.3333, 0.1826], ["C", 0.8333, 0.6667, 0.1826], ["C", 0.8333, 0.1667, 0.1826], ["Si", 1.0, 0.5, 0.2249], ["Si", 0.1667, 0.8333, 0.2249], ["Si", 0.0, 0.0, 0.2249], ["Si", 0.1667, 0.3333, 0.2249], ["Si", 0.3333, 0.6667, 0.2249], ["Si", 0.3333, 0.1667, 0.2249], ["Si", 0.5, 0.5, 0.2249], ["Si", 0.6667, 0.8333, 0.2249], ["Si", 0.5, 1.0, 0.2249], ["Si", 0.6667, 0.3333, 0.2249], ["Si", 0.8333, 0.6667, 0.2249], ["Si", 0.8333, 0.1667, 0.2249], ["C", 0.1667, 0.6667, 0.239], ["C", 0.3333, 0.0, 0.239], ["C", 0.1667, 0.1667, 0.239], ["C", 0.3333, 0.5, 0.239], ["C", 0.5, 0.8333, 0.239], ["C", 0.5, 0.3333, 0.239], ["C", 0.6667, 0.6667, 0.239], ["C", 0.8333, 0.0, 0.239], ["C", 0.6667, 0.1667, 0.239], ["C", 0.8333, 0.5, 0.239], ["C", 0.0, 0.8333, 0.239], ["C", 0.0, 0.3333, 0.239], ["H", 0.1667, 0.6667, 0.2629], ["H", 0.3333, 0.0, 0.2629], ["H", 0.1667, 0.1667, 0.2629], ["H", 0.3333, 0.5, 0.2629], ["H", 0.5, 0.8333, 0.2629], ["H", 0.5, 0.3333, 0.2629], ["H", 0.6667, 0.6667, 0.2629], ["H", 0.8333, 0.0, 0.2629], ["H", 0.6667, 0.1667, 0.2629], ["H", 0.8333, 0.5, 0.2629], ["H", 0.0, 0.8333, 0.2629], ["H", 0.0, 0.3333, 0.2629], ["Ga", 0.8796, 0.3952, 0.8236], ["O", 0.9821, 0.6552, 0.6943], ["Ga", 0.465, 0.9613, 0.8726], ["O", 0.0089, 0.8247, 0.8659], ["O", 0.0085, 0.1777, 0.6957], ["O", 0.667, 0.7098, 0.7561], ["Ga", 0.2977, 0.4872, 0.7094], ["Ga", 0.6586, 0.6674, 0.7133], ["O", 0.2436, 0.1725, 0.7481], ["O", 0.6636, 0.3378, 0.9638], ["O", 0.8564, 0.1853, 0.9633], ["O", 0.8429, 0.1961, 0.8206], ["O", 0.2033, 0.1945, 0.8523], ["O", 0.0246, 0.0204, 0.9628], ["O", 0.6621, 0.5079, 0.9124], ["Ga", 0.5405, 0.8548, 0.9362], ["O", 0.457, 0.1564, 0.8116], ["O", 0.481, 0.1917, 0.695], ["Ga", 0.989, 0.8233, 0.6762], ["O", 0.7168, 0.898, 0.8021], ["O", 0.4619, 0.4034, 0.7998], ["Ga", 0.0601, 0.038, 0.7323], ["O", 0.9243, 0.8098, 0.8057], ["O", 0.312, 0.6724, 0.6486], ["O", 0.5197, 0.6776, 0.9197], ["O", 0.6948, 0.6392, 0.8508], ["O", 0.1168, 0.6758, 0.7566], ["Ga", 0.8673, 0.1554, 0.7773], ["Ga", 0.0189, 0.5064, 0.8878], ["Ga", 0.3617, 0.0084, 0.9358], ["O", 0.5243, 0.1815, 0.916], ["Ga", 0.0263, 0.8296, 0.909], ["O", 0.5726, 0.289, 0.751], ["O", 0.6649, 0.3368, 0.65], ["Ga", 0.0051, 0.328, 0.941], ["Ga", 0.3953, 0.154, 0.7316], ["O", 0.4034, 0.8794, 0.9105], ["O", 0.9948, 0.9931, 0.6487], ["Ga", 0.8079, 0.5035, 0.6787], ["O", 0.8512, 0.8321, 0.9114], ["O", 0.9998, 0.8589, 0.7518], ["O", 0.3231, 0.1887, 0.6487], ["Ga", 0.2242, 0.3337, 0.8824], ["Ga", 0.7307, 0.2633, 0.7396], ["O", 0.8652, 0.9986, 0.8568], ["O", 0.5067, 0.0108, 0.6487], ["O", 0.673, 0.1107, 0.7682], ["O", 0.9025, 0.0343, 0.7528], ["O", 0.6592, 0.8421, 0.649], ["O", 0.8381, 0.6621, 0.6492], ["O", 0.0191, 0.4958, 0.9648], ["O", 0.8595, 0.4678, 0.8611], ["O", 0.8211, 0.6726, 0.9624], ["Ga", 0.0263, 0.1931, 0.8376], ["O", 0.142, 0.3131, 0.6478], ["O", 0.2129, 0.8494, 0.8088], ["O", 0.1266, 0.0034, 0.6971], ["O", 0.6631, 0.8253, 0.9636], ["Ga", 0.5484, 0.7455, 0.7817], ["O", 0.0429, 0.1791, 0.9117], ["O", 0.7043, 0.0084, 0.9154], ["Ga", 0.7036, 0.0133, 0.837], ["O", 0.992, 0.4872, 0.6492], ["Ga", 0.3712, 0.1785, 0.8462], ["Ga", 0.8702, 0.011, 0.9043], ["In", 0.2519, 0.574, 0.8354], ["O", 0.1699, 0.5014, 0.9177], ["O", 0.299, 0.7888, 0.6997], ["Ga", 0.2966, 0.8022, 0.739], ["O", 0.7888, 0.321, 0.6993], ["In", 0.819, 0.9993, 0.6788], ["O", 0.3326, 0.6604, 0.9626], ["O", 0.8277, 0.8253, 0.6992], ["O", 0.0401, 0.6652, 0.9134], ["O", 0.1418, 0.8137, 0.6497], ["O", 0.6505, 0.5, 0.6993], ["O", 0.3459, 0.1692, 0.9622], ["O", 0.4359, 0.6187, 0.8106], ["O", 0.326, 0.3361, 0.9171], ["O", 0.6453, 0.0168, 0.6978], ["O", 0.6531, 0.116, 0.8682], ["Ga", 0.8592, 0.8156, 0.8433], ["O", 0.425, 0.7993, 0.7669], ["Ga", 0.1444, 0.6575, 0.6746], ["In", 0.4548, 0.9809, 0.7916], ["O", 0.7692, 0.435, 0.8], ["Ga", 0.1596, 0.654, 0.9429], ["Ga", 0.5393, 0.3477, 0.9373], ["O", 0.9186, 0.3291, 0.7557], ["Ga", 0.6265, 0.1623, 0.6762], ["O", 0.0662, 0.2102, 0.7975], ["Ga", 0.5021, 0.5162, 0.8361], ["Ga", 0.4819, 0.3563, 0.6756], ["Ga", 0.1647, 0.8271, 0.8482], ["Ga", 0.1652, 0.1705, 0.6729], ["O", 0.8848, 0.3371, 0.9108], ["O", 0.4997, 0.8983, 0.8352], ["O", 0.2433, 0.4744, 0.7515], ["O", 0.0689, 0.4915, 0.8068], ["Ga", 0.7008, 0.4884, 0.8732], ["O", 0.4961, 0.488, 0.9625], ["O", 0.5225, 0.3602, 0.8563], ["In", 0.268, 0.328, 0.778], ["O", 0.168, 0.666, 0.8625], ["O", 0.3201, 0.0004, 0.8631], ["In", 0.4835, 0.8227, 0.6763], ["Ga", 0.354, 0.5144, 0.9369], ["Ga", 0.0862, 0.4946, 0.7647], ["Ga", 0.0725, 0.7964, 0.7807], ["O", 0.8345, 0.1801, 0.6495], ["O", 0.0769, 0.3577, 0.8613], ["Ga", 0.0017, 0.3306, 0.6732], ["O", 0.496, 0.9829, 0.9624], ["O", 0.4796, 0.6541, 0.7058], ["Ga", 0.8419, 0.8574, 0.773], ["O", 0.3628, 0.5025, 0.8628], ["O", 0.1932, 0.0025, 0.918], ["O", 0.5004, 0.4945, 0.6486], ["O", 0.1968, 0.8292, 0.9623], ["O", 0.1362, 0.4908, 0.6958], ["Ga", 0.6928, 0.6822, 0.9358], ["Ga", 0.7003, 0.183, 0.9082], ["Ga", 0.1751, 0.1542, 0.939], ["O", 0.1742, 0.3364, 0.9632], ["O", 0.3169, 0.3325, 0.6972], ["O", 0.3401, 0.9831, 0.7518], ["Ga", 0.5814, 0.328, 0.7916]]}, "definitions": "The barrier for holes is the channel's valence edge less the insulator's, and that for electrons is the insulator's conduction edge less the channel's. By our own rule, the glass's valence edge passes over one filled level for every 20 anions, which in oxides usually puts it 0.2 to 0.7 eV under the highest, and with nitrogen can put it further. Its conduction edge passes over up to as many empty levels that are spread over fewer than ten atoms.", "run_times": ["r²SCAN and HSE06 on the channel's crystal (8 atoms): 8 s on 16 vCPUs (Intel Xeon).", "melt, quench and vibrations of the glass with PET-MAD, 6 runs (125 atoms): 2,489 to 2,679 s each on 4 vCPUs (AMD EPYC).", "r²SCAN relaxation of the glass in the DFT code, 6 runs (125 atoms): 216 to 1,384 s each on 16 vCPUs (AMD EPYC, Intel Xeon).", "levels of the glass in the DFT code, once with HSE06 and twice with dielectric-dependent PBE0, 6 runs (125 atoms): 397 to 1,315 s each on 16 vCPUs (AMD EPYC, Intel Xeon).", "melt and quench of the insulator on the channel with PET-MAD, 10 runs (295 atoms): 1,410 to 2,205 s each on 16 vCPUs (AMD EPYC).", "r²SCAN relaxation of the stack in the DFT code, 10 runs (391 atoms): 212 to 518 s each on 16 vCPUs (Intel Xeon)."]}